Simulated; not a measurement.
{"formula": "Li2O", "space_group": "Fm-3m", "property": "relaxed structure and ground state", "method": {"name": "LAK", "program": "VASP 6.6.1", "in_general": "The crystal is relaxed with density functional theory in VASP, a plane-wave PAW code, using LAK, a meta-GGA functional, with spin. DFT starts from a learned potential's guess (PET-MAD or PET-OMat) where that lies near the starting structure, and from the starting structure too where the guess goes far. A few collinear magnetic orders are tried wherever a moment survives, and the relaxation keeps the starting symmetry unless such an order lowers it. All this is at 0 K, for perfectly ordered crystals, without zero-point energy, spin–orbit coupling, a Hubbard U or long-range dispersion forces. VASP gives the energies, forces and stresses, and our own optimiser moves the atoms and the cell, with the stress corrected for the finite cutoff."}, "values": {"volume_Å3_per_atom": 8.1, "density_g_per_cm3": 2.04, "formation_energy_eV_per_atom": -1.982, "band_gap_eV": 6.0, "least_direct_gap_eV": 6.36, "magnetic_order": "none"}, "structure": {"cell": {"a": 4.597}, "sites": [["Li", "8c", 0.25, 0.25, 0.25], ["O", "4a", 0, 0, 0]], "relaxed_in": "LAK", "starting_structure": "a measured one from the Crystallography Open Database", "before_relaxation": {"space_group": "Fm-3m", "cell": {"a": 4.614}, "sites": [["Li", "8c", 0.25, 0.25, 0.25], ["O", "4a", 0, 0, 0]]}}, "measured": ["Measured at an unlisted temperature: a = 4.614 Å (David et al., Journal of the American Chemical Society, 2007; COD 4121514). The relaxed volume is 1.1% smaller."], "notes_on_the_results": {"notes": ["Relaxed Li₂O: space group Fm-3m, 3 atoms in the primitive cell, 8.10 Å³ per atom, 2.04 g/cm³", "Neighbours: Li has 4 O at 1.99 Å [LiO₄ tetrahedron]. O has 8 Li at 1.99 Å [OLi₈ cube]. The shortest Li–Li distance is 2.30 Å.", "Formation energy: −1.982 eV per atom, from bcc Li (space group Im-3m) and O₂ molecules.", "Magnetism: no moments survive from a start with parallel spins.", "Band gap (LAK): 6.00 eV, indirect, from Γ to X. The least direct gap is 6.36 eV, at Γ."]}, "run_times": {"this_calculation": ["VASP, LAK single point, 2 runs (3 atoms): 16 s (6×6×6 k-mesh, spin-polarised, light settings) and 16 s (9×9×9 k-mesh) on 4 vCPUs (Intel Xeon).", "The learned potential PET-OMat, finite-difference Hessian to precondition DFT's relaxation (3 atoms): 9 s on 4 vCPUs (AMD EPYC).", "VASP, LAK relaxation (3 atoms, 6×6×6 k-mesh, 3 steps): 32 s on 4 vCPUs (Intel Xeon).", "VASP, LAK single point with band energies (3 atoms, 7×7×7 k-mesh, bands at 121 k-points): 56 s on 4 vCPUs (Intel Xeon).", "Together these used 8.6 vCPU-minutes."]}}